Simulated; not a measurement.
{"material": "amorphous Mg₀.₆Hf₀.₄O₁.₄ on monolayer WS₂", "family": "amorphous insulators on monolayer channels", "design": {"channel": "WS2", "host": "Mg", "guest": "Hf", "share": 0.4, "nitrogen": 0}, "what": "one periodic stack of amorphous Mg₀.₆Hf₀.₄O₁.₄ and monolayer WS₂, with two interfaces", "formula": "Hf21Mg31W12H8O77S24", "method": "A stack is periodic, with one perfect trigonal prismatic sheet of 12 formula units between the two faces of a film of the insulator. The film was melted and quenched alone by the learned potential PET-MAD, with every mass set to 25 u, and four hydrogens on each face, which extra anions balance (two H₂O in an oxide). Restraints kept it within 21 Å, the anions apart, and each hydrogen on an anion near its face. That potential, with D3's dispersion, laid the sheet on the film and set the stack's height. Then r²SCAN+rVV10 relaxed its atoms for up to about eight steps at Γ, and r²SCAN at one other k-point lined up the sheet and the film's middle by the potentials at their atoms. The insulator's edges are medians over 6 cells of the glass alone, which PET-MAD quenched and r²SCAN relaxed. They are from PBE0 with 1/ε∞ of exact exchange, in one snapshot of PET-MAD's zero-point and 300 K vibrations. The sheet is cut from the 2H crystal, as r²SCAN+rVV10 relaxes that. Its edges are the free sheet's in HSE06, each moved as spin–orbit coupling moves r²SCAN's. The code is our DFT code, but for the crystal, the spin–orbit shifts and the glass's ε∞, which are VASP's.", "check_against_measurements": {"summary": "This method failed its check, against 20 barriers for holes by photoemission on MoS₂ and WS₂ of one or more layers. A change of insulator was 1.31 eV off (root mean square), where 0.5 was allowed and predicting no change gives 1.28. The values were 1.0 eV off, and the worst, one each of TiO₂ and ZnO, 2.5 eV. Three changes of channel on silica were 0.95 eV off, against 0.57. Six conduction edges by internal photoemission were from 0.4 eV too low to 1.4 eV too high. These figures are from before hydrogen was tethered to the anions in the melt. The channel's gap, which the barrier for electrons subtracts, is unchecked, as are the density, the permittivity and the bonds.", "properties": {}}, "caveats": ["The barriers rest on the dipoles of the film's faces, which the potential and the assumed amount of hydrogen set, and the standard errors leave that out. The potential feels no long-range field, and nothing keeps a film unpolarised. So a stack's barriers are for the film's middle, between faces whose own can differ by 2 eV. An insulator that is grown on a sheet may meet it quite differently, and its screening of the sheet's gap isn't included.", "A stack has a gap if r²SCAN gives it over 0.3 eV at its one k-point. The others are averaged in, and the mean is unsound if they are the majority.", "By our own rule, a cell is partly crystallised if its cations' strongest Bragg peak is over half a perfect crystal's. Glassy ones have 0.15 to 0.4 of it, and some lie between.", "The hybrid's gaps of these glasses can miss those of real films by about 2 eV either way. Silica's is 9.9 eV against a measured 8.9 (Afanas'ev and Stesmans, 2000).", "The quick quench leaves defects in some films, such as molecules of water, or silicon with under four anions."], "this_stack": {"electron_barrier_ev": 2.559, "hole_barrier_ev": 1.56, "r2scan_gap_at_one_k_point_ev": 2.43}, "mean_of_all_stacks": {"electron_barrier_ev": 2.635, "hole_barrier_ev": 1.485, "percent_with_a_gap": 100.0}, "partly_crystallised": false, "strongest_bragg_peak_of_the_cations": 0.334, "closest_pair_across_without_hydrogen": {"atoms": "S–O", "angstrom": 3.11}, "hydrogens_on_no_anion": 0, "oxygens_with_two_or_more_hydrogens": 1, "quench_ps": 14.7, "structure_from_learned_potential": {"lattice_angstrom": [[10.97, 0.0, 0.0], [-5.485, 9.5, 0.0], [0.0, 0.0, 25.978]], "sites_fractional": [["W", 0.1658, 0.6484, 0.0588], ["S", 0.8337, 0.3146, 0.9992], ["S", 0.8329, 0.3155, 0.1194], ["W", 0.3327, 0.9817, 0.0589], ["S", 0.9987, 0.6484, 0.9987], ["S", 0.9996, 0.6479, 0.1191], ["W", 0.1664, 0.1477, 0.0604], ["S", 0.8322, 0.8148, 0.9998], ["S", 0.8325, 0.8135, 0.1201], ["W", 0.3326, 0.4819, 0.0594], ["S", 0.9983, 0.1449, 0.0018], ["S", 0.9998, 0.1493, 0.1202], ["W", 0.4987, 0.8143, 0.0592], ["S", 0.1655, 0.4805, 0.9992], ["S", 0.166, 0.4826, 0.1193], ["W", 0.4994, 0.3149, 0.0592], ["S", 0.1651, 0.9824, 0.9994], ["S", 0.1664, 0.981, 0.1197], ["W", 0.6655, 0.6478, 0.0597], ["S", 0.331, 0.3139, 0.9995], ["S", 0.3333, 0.3158, 0.1197], ["W", 0.8322, 0.9799, 0.0605], ["S", 0.4995, 0.6482, 0.9993], ["S", 0.4988, 0.6487, 0.1195], ["W", 0.6661, 0.1491, 0.0593], ["S", 0.3329, 0.8152, 0.9986], ["S", 0.332, 0.8151, 0.1189], ["W", 0.8325, 0.4814, 0.0591], ["S", 0.4999, 0.1487, 0.9987], ["S", 0.4988, 0.1483, 0.1191], ["W", 0.9993, 0.8144, 0.0595], ["S", 0.6657, 0.4817, 0.9991], ["S", 0.6659, 0.4812, 0.1195], ["W", 0.9992, 0.3149, 0.0597], ["S", 0.6679, 0.982, 0.9998], ["S", 0.6646, 0.9816, 0.1194], ["Mg", 0.0546, 0.0728, 0.7795], ["O", 0.4238, 0.2392, 0.6861], ["O", 0.4196, 0.2403, 0.579], ["Hf", 0.7177, 0.9963, 0.5451], ["O", 0.4561, 0.8112, 0.6948], ["Mg", 0.9621, 0.8124, 0.8631], ["O", 0.7618, 0.6446, 0.4283], ["O", 0.0113, 0.1593, 0.3208], ["Mg", 0.4638, 0.2718, 0.7652], ["O", 0.9745, 0.6417, 0.5219], ["Mg", 0.5341, 0.3335, 0.5178], ["O", 0.8489, 0.848, 0.3336], ["O", 0.3955, 0.9857, 0.6324], ["Hf", 0.9434, 0.9959, 0.6428], ["Hf", 0.963, 0.7675, 0.7418], ["O", 0.667, 0.4217, 0.7611], ["O", 0.6083, 0.9876, 0.4132], ["O", 0.5711, 0.7166, 0.3729], ["O", 0.6329, 0.7581, 0.8079], ["Mg", 0.1796, 0.589, 0.8065], ["O", 0.4506, 0.4314, 0.7985], ["Mg", 0.1467, 0.8275, 0.4882], ["O", 0.3114, 0.756, 0.3277], ["Mg", 0.2069, 0.1173, 0.5594], ["O", 0.0522, 0.4114, 0.3575], ["Mg", 0.133, 0.566, 0.4145], ["Mg", 0.4257, 0.9125, 0.569], ["Hf", 0.5532, 0.6494, 0.5473], ["Hf", 0.291, 0.4128, 0.7543], ["O", 0.1575, 0.8482, 0.8795], ["O", 0.6358, 0.1657, 0.697], ["Hf", 0.2734, 0.4334, 0.4806], ["O", 0.0003, 0.5004, 0.8432], ["O", 0.7475, 0.1182, 0.8766], ["Hf", 0.2653, 0.9242, 0.8077], ["O", 0.956, 0.5715, 0.3994], ["Hf", 0.8671, 0.3999, 0.3463], ["Hf", 0.7348, 0.9134, 0.3767], ["O", 0.4668, 0.1808, 0.4637], ["O", 0.7361, 0.8327, 0.5235], ["O", 0.5457, 0.8223, 0.5912], ["O", 0.8371, 0.9969, 0.2234], ["O", 0.5094, 0.5563, 0.622], ["Mg", 0.8524, 0.1318, 0.2801], ["O", 0.7897, 0.0245, 0.6788], ["Mg", 0.8474, 0.4882, 0.8004], ["O", 0.9647, 0.4071, 0.5803], ["O", 0.4722, 0.4591, 0.494], ["Mg", 0.223, 0.0759, 0.6968], ["Mg", 0.8832, 0.6917, 0.3602], ["Hf", 0.65, 0.1668, 0.4618], ["O", 0.4775, 0.6763, 0.4762], ["Hf", 0.3712, 0.1962, 0.3975], ["Hf", 0.3845, 0.6165, 0.6608], ["Hf", 0.0476, 0.0033, 0.3524], ["Hf", 0.5352, 0.1979, 0.6351], ["O", 0.9046, 0.1108, 0.5859], ["O", 0.6608, 0.1159, 0.5977], ["O", 0.4263, 0.0706, 0.3567], ["O", 0.8154, 0.1555, 0.4941], ["O", 0.6302, 0.9951, 0.7829], ["O", 0.1096, 0.4721, 0.4868], ["O", 0.2043, 0.8891, 0.7287], ["O", 0.8836, 0.9309, 0.8794], ["O", 0.0036, 0.9633, 0.7129], ["Hf", 0.7854, 0.144, 0.7385], ["Hf", 0.1834, 0.3289, 0.3538], ["O", 0.2055, 0.6426, 0.6369], ["O", 0.7705, 0.6788, 0.7096], ["Mg", 0.4466, 0.832, 0.4558], ["O", 0.079, 0.839, 0.3334], ["Mg", 0.3904, 0.6437, 0.3399], ["O", 0.25, 0.7796, 0.4317], ["O", 0.4953, 0.4023, 0.385], ["Hf", 0.1505, 0.5886, 0.5576], ["Mg", 0.0774, 0.5091, 0.6924], ["Mg", 0.2903, 0.8257, 0.6785], ["O", 0.8161, 0.5365, 0.3109], ["O", 0.5422, 0.9841, 0.5083], ["O", 0.4333, 0.1119, 0.8117], ["O", 0.2196, 0.2648, 0.4255], ["O", 0.3222, 0.4676, 0.3004], ["O", 0.9169, 0.1262, 0.7928], ["Mg", 0.6145, 0.1305, 0.827], ["O", 0.0269, 0.2503, 0.9058], ["O", 0.2398, 0.5744, 0.7367], ["O", 0.1552, 0.115, 0.6309], ["O", 0.9306, 0.0113, 0.4134], ["Mg", 0.4911, 0.7917, 0.7687], ["Mg", 0.3529, 0.3299, 0.634], ["O", 0.2363, 0.2051, 0.7542], ["O", 0.9664, 0.586, 0.7293], ["Mg", 0.8453, 0.5395, 0.4617], ["O", 0.2953, 0.5172, 0.4043], ["Mg", 0.855, 0.2406, 0.6258], ["O", 0.258, 0.7862, 0.5363], ["O", 0.6935, 0.9869, 0.3166], ["Hf", 0.9638, 0.3014, 0.8421], ["O", 0.8753, 0.8103, 0.6156], ["Mg", 0.7135, 0.6093, 0.636], ["O", 0.7206, 0.2688, 0.3944], ["O", 0.0792, 0.9493, 0.5187], ["O", 0.2551, 0.4058, 0.6736], ["O", 0.1575, 0.393, 0.8116], ["Mg", 0.7483, 0.95, 0.8342], ["O", 0.7781, 0.2541, 0.2934], ["O", 0.9132, 0.3243, 0.6941], ["O", 0.7139, 0.4116, 0.6329], ["O", 0.8462, 0.671, 0.8085], ["Mg", 0.7746, 0.4021, 0.7039], ["O", 0.2456, 0.1806, 0.3349], ["O", 0.3107, 0.5426, 0.5569], ["Mg", 0.9905, 0.2765, 0.5304], ["O", 0.7225, 0.3605, 0.5016], ["Hf", 0.5617, 0.5762, 0.4239], ["O", 0.703, 0.5854, 0.5552], ["Mg", 0.8207, 0.4733, 0.5642], ["Mg", 0.082, 0.0799, 0.4647], ["O", 0.482, 0.5951, 0.725], ["O", 0.0715, 0.9144, 0.803], ["Mg", 0.888, 0.7783, 0.5407], ["O", 0.1537, 0.2452, 0.5195], ["O", 0.1813, 0.0024, 0.4146], ["O", 0.7924, 0.2825, 0.7962], ["Mg", 0.5932, 0.9656, 0.6548], ["Hf", 0.6344, 0.5982, 0.7728], ["Hf", 0.2586, 0.8732, 0.3635], ["Mg", 0.6166, 0.1016, 0.3429], ["O", 0.327, 0.7858, 0.8105], ["H", 0.3797, 0.435, 0.2846], ["H", 0.7797, 0.9793, 0.1927], ["H", 0.7644, 0.5136, 0.2793], ["H", 0.7967, 0.9089, 0.2422], ["H", 0.9367, 0.015, 0.8997], ["H", 0.1919, 0.8139, 0.9068], ["H", 0.7465, 0.1071, 0.9134], ["H", 0.125, 0.2985, 0.9148]]}, "structure_after_r2scan": {"lattice_angstrom": [[10.97, 0.0, 0.0], [-5.485, 9.5, 0.0], [0.0, 0.0, 25.978]], "sites_fractional": [["W", 0.1935, 0.6053, 0.0675], ["S", 0.8599, 0.2722, 0.0073], ["S", 0.8605, 0.2718, 0.1282], ["W", 0.3602, 0.9385, 0.0676], ["S", 0.0267, 0.6052, 0.0071], ["S", 0.0272, 0.6053, 0.1281], ["W", 0.1936, 0.1052, 0.0677], ["S", 0.8608, 0.7719, 0.0069], ["S", 0.8602, 0.772, 0.1278], ["W", 0.3603, 0.4386, 0.0675], ["S", 0.0275, 0.1051, 0.0071], ["S", 0.027, 0.1055, 0.1278], ["W", 0.5264, 0.7715, 0.0672], ["S", 0.1937, 0.4387, 0.0072], ["S", 0.1933, 0.4384, 0.1279], ["W", 0.5269, 0.272, 0.0676], ["S", 0.1937, 0.9387, 0.0073], ["S", 0.1937, 0.9385, 0.1282], ["W", 0.6936, 0.6054, 0.0673], ["S", 0.3601, 0.2718, 0.0072], ["S", 0.3603, 0.2721, 0.1281], ["W", 0.8608, 0.9387, 0.0673], ["S", 0.5268, 0.605, 0.0069], ["S", 0.527, 0.6055, 0.1278], ["W", 0.6935, 0.1057, 0.0677], ["S", 0.3598, 0.772, 0.0069], ["S", 0.3603, 0.7717, 0.1279], ["W", 0.8602, 0.4386, 0.0678], ["S", 0.5268, 0.1054, 0.0072], ["S", 0.5268, 0.1054, 0.1281], ["W", 0.0271, 0.7719, 0.0677], ["S", 0.6937, 0.4384, 0.0071], ["S", 0.6935, 0.439, 0.128], ["W", 0.0267, 0.2716, 0.0673], ["S", 0.6937, 0.939, 0.007], ["S", 0.6932, 0.9381, 0.1274], ["Mg", 0.0463, 0.0905, 0.7753], ["O", 0.4174, 0.2552, 0.6832], ["O", 0.4155, 0.2569, 0.5757], ["Hf", 0.7108, 0.0134, 0.544], ["O", 0.4468, 0.8264, 0.6926], ["Mg", 0.9494, 0.8289, 0.8597], ["O", 0.7459, 0.6468, 0.4211], ["O", 0.9999, 0.1686, 0.3255], ["Mg", 0.4516, 0.2869, 0.763], ["O", 0.9712, 0.654, 0.5184], ["Mg", 0.531, 0.3531, 0.5143], ["O", 0.8408, 0.8608, 0.3276], ["O", 0.3875, 0.0006, 0.6292], ["Hf", 0.9353, 0.0055, 0.6394], ["Hf", 0.951, 0.7812, 0.7389], ["O", 0.6563, 0.4347, 0.7604], ["O", 0.6025, 0.0006, 0.4103], ["O", 0.56, 0.7219, 0.3642], ["O", 0.62, 0.7708, 0.8064], ["Mg", 0.164, 0.6007, 0.8033], ["O", 0.4382, 0.447, 0.796], ["Mg", 0.1456, 0.8477, 0.4808], ["O", 0.2998, 0.7652, 0.3192], ["Mg", 0.2042, 0.1278, 0.5579], ["O", 0.0579, 0.4291, 0.3545], ["Mg", 0.1277, 0.5751, 0.4129], ["Mg", 0.4156, 0.9247, 0.5658], ["Hf", 0.5543, 0.6684, 0.5429], ["Hf", 0.2806, 0.4295, 0.7509], ["O", 0.1408, 0.8557, 0.8762], ["O", 0.6281, 0.1796, 0.6953], ["Hf", 0.2587, 0.4324, 0.4797], ["O", 0.9884, 0.5119, 0.8436], ["O", 0.7327, 0.1319, 0.8749], ["Hf", 0.2524, 0.9376, 0.8044], ["O", 0.9511, 0.5822, 0.3961], ["Hf", 0.8698, 0.4114, 0.3427], ["Hf", 0.7187, 0.9179, 0.3742], ["O", 0.4631, 0.197, 0.4607], ["O", 0.744, 0.8546, 0.5303], ["O", 0.5346, 0.8357, 0.5887], ["O", 0.861, 0.9784, 0.2384], ["O", 0.5039, 0.5724, 0.618], ["Mg", 0.8485, 0.1339, 0.2789], ["O", 0.7813, 0.0351, 0.6767], ["Mg", 0.8377, 0.5031, 0.7997], ["O", 0.9604, 0.4235, 0.5785], ["O", 0.4628, 0.4757, 0.4899], ["Mg", 0.2157, 0.0918, 0.6938], ["Mg", 0.8721, 0.6977, 0.3547], ["Hf", 0.6466, 0.1818, 0.4587], ["O", 0.5108, 0.7187, 0.4706], ["Hf", 0.3608, 0.1996, 0.3955], ["Hf", 0.3813, 0.635, 0.6571], ["Hf", 0.0372, 0.0103, 0.3537], ["Hf", 0.5291, 0.2134, 0.6325], ["O", 0.8982, 0.127, 0.5846], ["O", 0.6561, 0.133, 0.5962], ["O", 0.4196, 0.0792, 0.3537], ["O", 0.81, 0.1686, 0.4915], ["O", 0.6197, 0.0087, 0.7809], ["O", 0.0982, 0.4775, 0.4838], ["O", 0.1948, 0.904, 0.7259], ["O", 0.8636, 0.9373, 0.8815], ["O", 0.994, 0.9781, 0.71], ["Hf", 0.7769, 0.1548, 0.7361], ["Hf", 0.1814, 0.3371, 0.3528], ["O", 0.201, 0.6593, 0.6318], ["O", 0.7586, 0.6912, 0.7074], ["Mg", 0.4423, 0.8484, 0.4544], ["O", 0.0692, 0.8479, 0.3317], ["Mg", 0.3767, 0.6518, 0.334], ["O", 0.2481, 0.7884, 0.4257], ["O", 0.4676, 0.4052, 0.3806], ["Hf", 0.144, 0.6046, 0.5522], ["Mg", 0.0694, 0.5248, 0.6883], ["Mg", 0.2811, 0.8407, 0.6753], ["O", 0.8151, 0.5441, 0.3055], ["O", 0.5372, 0.003, 0.5062], ["O", 0.4202, 0.1244, 0.8086], ["O", 0.2005, 0.2631, 0.4242], ["O", 0.3142, 0.4737, 0.2966], ["O", 0.905, 0.1356, 0.7922], ["Mg", 0.6038, 0.1462, 0.8232], ["O", 0.005, 0.2535, 0.9071], ["O", 0.2296, 0.5894, 0.734], ["O", 0.1464, 0.128, 0.6282], ["O", 0.9112, 0.0005, 0.414], ["Mg", 0.4792, 0.8067, 0.7669], ["Mg", 0.3472, 0.347, 0.6308], ["O", 0.2271, 0.2224, 0.7499], ["O", 0.959, 0.6011, 0.728], ["Mg", 0.8381, 0.5536, 0.4577], ["O", 0.2964, 0.5279, 0.4047], ["Mg", 0.8504, 0.257, 0.6243], ["O", 0.2552, 0.8001, 0.5285], ["O", 0.6828, 0.9955, 0.3139], ["Hf", 0.9522, 0.3126, 0.841], ["O", 0.882, 0.8178, 0.6164], ["Mg", 0.707, 0.62, 0.6335], ["O", 0.7201, 0.281, 0.3905], ["O", 0.0764, 0.9605, 0.5178], ["O", 0.2487, 0.4242, 0.6693], ["O", 0.1432, 0.4034, 0.8088], ["Mg", 0.7361, 0.9625, 0.8329], ["O", 0.7833, 0.2663, 0.2894], ["O", 0.9071, 0.3374, 0.6929], ["O", 0.7092, 0.4251, 0.631], ["O", 0.8359, 0.6864, 0.806], ["Mg", 0.7647, 0.4124, 0.7034], ["O", 0.2325, 0.1815, 0.333], ["O", 0.3081, 0.5617, 0.5485], ["Mg", 0.9812, 0.2891, 0.5294], ["O", 0.7185, 0.3747, 0.4981], ["Hf", 0.5458, 0.5858, 0.4182], ["O", 0.698, 0.5967, 0.5513], ["Mg", 0.8149, 0.4856, 0.5611], ["Mg", 0.0642, 0.0833, 0.4647], ["O", 0.4734, 0.6087, 0.7215], ["O", 0.0606, 0.9326, 0.8005], ["Mg", 0.89, 0.7909, 0.5409], ["O", 0.1423, 0.2517, 0.5192], ["O", 0.1738, 0.006, 0.4149], ["O", 0.786, 0.2972, 0.7936], ["Mg", 0.5846, 0.9804, 0.6527], ["Hf", 0.6233, 0.6124, 0.7706], ["Hf", 0.2517, 0.8802, 0.3581], ["Mg", 0.6136, 0.1162, 0.3397], ["O", 0.3127, 0.7984, 0.8085], ["H", 0.3831, 0.4489, 0.2861], ["H", 0.787, 0.9228, 0.2143], ["H", 0.7645, 0.5161, 0.2737], ["H", 0.8441, 0.9151, 0.2697], ["H", 0.9194, 0.0251, 0.8997], ["H", 0.1684, 0.8042, 0.8986], ["H", 0.7385, 0.1251, 0.9117], ["H", 0.1042, 0.3021, 0.9148]]}, "definitions": "The barrier for holes is the channel's valence edge less the insulator's, and that for electrons is the insulator's conduction edge less the channel's. By our own rule, the glass's valence edge passes over one filled level for every 20 anions, which in oxides usually puts it 0.2 to 0.7 eV under the highest, and with nitrogen can put it further. Its conduction edge passes over up to as many empty levels that are spread over fewer than ten atoms.", "run_times": ["r²SCAN and HSE06 on the channel in our DFT code, 2 runs (3 to 12 atoms): 22 to 28 s each on 16 vCPUs (AMD EPYC, Intel Xeon).", "melt, quench and vibrations of the glass with PET-MAD, 6 runs (113 atoms): 3,678 to 3,972 s each on 4 vCPUs (AMD EPYC).", "r²SCAN relaxation of the glass in our DFT code, 6 runs (113 atoms): 161 to 482 s each on 16 vCPUs (AMD EPYC, Intel Xeon).", "levels of the glass in our DFT code, once with HSE06 and twice with dielectric-dependent PBE0, 6 runs (113 atoms): 420 to 601 s each on 16 vCPUs (AMD EPYC).", "melt and quench of the film with PET-MAD, 16 runs (137 atoms): 1,039 to 3,076 s each on 4 vCPUs (AMD EPYC, Intel Xeon).", "relaxation of the sheet on the film with PET-MAD and D3, 16 runs (173 atoms): 368 to 714 s each on 4 vCPUs (AMD EPYC).", "r²SCAN+rVV10 relaxation of the stack in our DFT code, 16 runs (173 atoms): 63 to 278 s each on 16 vCPUs (AMD EPYC, Intel Xeon)."]}